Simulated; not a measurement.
{"formula": "Li6VCl8", "space_group": "Fm-3m", "property": "band gap", "method": {"name": "HSE06, without phonons or spin–orbit coupling", "program": "dft", "known_error": "In our tests on 44 magnetic insulators of 3d metals, HSE06 missed the measured gap, mostly an edge of absorption, by 0.7 eV on average, and was usually too wide."}, "notes": ["Whether the gap is direct is judged in the zone of the magnetic cell, which is twice as large as the crystal's primitive cell and folds its bands.", "Excitations within a partly filled d shell can absorb light far below this gap.", "The remaining notes are on the crystal's structure and ground state.", "r²SCAN+U can choose the wrong magnetic order, or give one to a crystal that really has none."], "structure": {"cell": {"a": 10.26}, "sites": [["Li", "24d", 0, 0.25, 0.25], ["V", "4a", 0, 0, 0], ["Cl", "8c", 0.25, 0.25, 0.25], ["Cl", "24e", 0.2429, 0, 0]], "relaxed_in": "r²SCAN+U (U = 1 eV on V)", "starting_structure": "a measured one from the Crystallography Open Database"}, "values": {"band_gap_eV": 4.53, "gap_type": "direct", "least_direct_gap_eV": 4.53, "sizes_of_the_largest_moments_within_atomic_spheres_μB": {"V": 2.5}}, "ground_state": {"method": "r²SCAN+U", "program": "dft", "energy_above_hull_meV_per_atom": 0, "band_gap_eV": 3.44, "magnetic_order": "antiferromagnetic"}, "notes_on_the_results": {"notes": ["The remaining notes are on the crystal's structure and ground state.", "The spins lie 7.3 Å or more apart and hardly couple, so they would be paramagnetic at all but the lowest temperatures."]}, "run_times": {"this_property": ["HSE06 single point with band energies (30 atoms, 18 k-points, bands at 4 k-points, spin-polarised): 53 s on 16 vCPUs (AMD EPYC)."]}}